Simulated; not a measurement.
{"title": "H• breaking the Si–O back bond of (*NH)(*O)₂SiF, from the O side, on α-cristobalite SiO₂(101) with 4.9 single silanols per nm²", "sort": "a radical's attack on a back bond", "process": "chemical etching, by neutral molecules or atoms in a vacuum, with no ions, light or solvent", "equation": "(*NH)(*O)₂SiF + H(g) → (*NH)(*O)SiF• + *OH", "notation": "A star marks an atom that is bound to the rest of the solid, a dot a dangling bond, and (g) one molecule or atom in the gas.", "surface": "α-cristobalite SiO₂(101) with 4.9 single silanols per nm². NH took the place of one of the O atoms that bind the reacting atom to the solid. On the reacting Si atom, F took the place of OH.", "molecules": ["H, hydrogen atom"], "series": [{"series": "A radical breaks one of a surface atom's bonds (the etchant: H; the surface: α-cristobalite SiO₂(101) with 4.9 single silanols per nm²; the site: 1; the atom's end groups: F; the atom's bonds to the solid: 3; the atom that the radical attacks: its neighbour; the atom's replaced neighbours: 1 NH; the kind of bond: one to the solid)", "what_changes": "the bond", "here": "to *O (a back bond)"}, {"series": "A radical breaks one of a surface atom's bonds (the etchant: H; the surface: α-cristobalite SiO₂(101) with 4.9 single silanols per nm²; the site: 1; the bond: to *O (a back bond); the atom's end groups: F; the atom's bonds to the solid: 3; the atom's replaced neighbours: 1 NH)", "what_changes": "the atom that the radical attacks", "here": "its neighbour"}, {"series": "A radical breaks one of a surface atom's bonds (the etchant: H; the surface: α-cristobalite SiO₂(101) with 4.9 single silanols per nm²; the site: 1; the atom's end groups: F; the atom's bonds to the solid: 3; the atom that the radical attacks: its neighbour; the kind of bond: one to the solid)", "what_changes": "the atom's replaced neighbours, and where an atom has unlike bonds the one that breaks", "here": "1 NH, bond to *O (a back bond)"}], "method": {"slab": "The slab was cut from the bulk crystal, with two sheets of tetrahedra. Its lowest layers are held at the bulk's places, and their cut bonds are capped with H. Its top was annealed with the learned potential PET-MAD-S 1.6, and r²SCAN+rVV10 then chose among several forms. For this record DFT relaxed all but the 40 held atoms of the slab's 112 (Si₃₂NH₁₆O₆₂F), in a periodic cell of 12.86 by 12.86 Å at 99° (1.63 nm²) that is 22.5 Å high. The cell's sides and the held atoms' places were set beforehand, with our DFT code, another plane-wave PAW code.", "dft": "Plane-wave PAW DFT in VASP 6.6.1, with a cutoff of 500 eV, the Γ point alone, Gaussian smearing of 0.01 eV and a dipole correction. Each gas is one molecule in a box, at the same cutoff. The PAW datasets are VASP's F_GW_new, H_GW, N_GW_new, O_GW_new and Si, whose projectors are applied in real space on slabs. Structures were converged on r²SCAN+rVV10's own forces, to 0.03 eV/Å unless a doubt says otherwise, by our optimiser, in which a learned potential only chooses the next point. Each energy is then a single point from a fresh start, with its total moment held at a whole number. Where a closed shell on a slab had orbitals that polarise easily, or a narrow gap, a start with opposed moments was tried too, and a triplet if that won, if the gap was narrow or, in r²SCAN+rVV10, if one atom had filled and empty levels close together. A molecule with a small gap was tried at other total moments. Other methods began from r²SCAN+rVV10's moments, and on a slab kept an open shell's total. The lowest state is given, and that search can miss a lower one. The values in HSE06-D3(BJ), rev-vdW-DF2 and RPBE are such single points on r²SCAN+rVV10's structures, and not those methods' own minima or saddles. RPBE has no dispersion term, so can put a state that dispersion binds, as it does a large adsorbed molecule, far too high. Short launches in RPBE start each run, seed its spins, and print the charges of r²SCAN+rVV10's orbitals, which they then hold still. Their energies and forces, of which VASP can warn, aren't used. HSE06's exact exchange is on VASP's coarser grid (PRECFOCK = Fast), which by an estimate puts about 1% of such cases off by 0.02 to 0.05 eV, or over 10% of a small value.", "search": "Paths were searched with the potential PET-MAD (PET-MAD-S 1.6, learned from r²SCAN without spin), with D3(BJ) added. From 2 choices of reacting atoms it relaxed 128 poses with the bonds half made, tried to climb from 10 of them to saddles, and drove the bonds from 42 other starts, and found 0 paths. One of the lowest paths was then tried in DFT. A path, or another reaction altogether, may exist. Beside those counts, a second search from 29 new starts, with another learned potential, offered DFT one further path. Paths that begin after some other reaction were refused. Products with no other broken bond were also sought from every side of the bond. In a further try DFT led the etchant to the bond along 5 open lines, which PET-MAD had helped to choose. On a line, one of the etchant's atoms was held near points 0.2 Å apart while the rest relaxed roughly, and was then let go. Saddles were sought freely from the humps of any line that ended as asked. Of 5 starts, none gave the step's new bonds with no other change, and none took the etchant to another atom or bond. The adsorbed complex was relaxed from a minimum that this try or an earlier search had met.", "zero_point_terms": "They are harmonic, from the vibrations of 8 atoms at and around the reacting bonds, with all the others held. DFT's are from central differences of 0.03 Å, which soften the turning of an X–H, so that a free H₂'s or HF's reads up to about 200i cm⁻¹. "}, "known_errors": ["For five abstractions of H from silanes and germane by H or Br atoms in the gas, whose measured activation energies are 0.03 to 0.22 eV, r²SCAN+rVV10 and HSE06-D3(BJ) gave no barrier, and CCSD(T) on r²SCAN+rVV10's paths was 67% too low, so all missed our mark. The highest step of one atom's removal didn't predict the measured activation energies of eight whole etches of Si and SiO₂, and missed our mark. Three of those, all by halogens or their atoms, had a stage for which no path to a stable product was found, and the other five were off by 0.8 eV on average (about 80%). These checks, and any counts of repeated searches, are from calculations in our DFT code, another code. The quickest 26 of 28 steps that were searched afresh in both codes had the same sort of outcome, though in one a search found only a part of the path. Their r²SCAN+rVV10 barriers and other energies differed by a mean 0.018 eV (under 2%), and by at most 0.05 eV but for two reaction energies (0.13 and 0.28 eV), whose searches probably found different products. The other 2 weren't compared.", "In a random 44 steps with a whole barrier, a harder search from another seed moved that by a mean 0.04 eV (3%), and lowered no highest saddle by over 0.05 eV, but in two it found only a barrier 0.3 or 0.5 eV (5 or 48%) higher. Of eight with a partial or stray path, it lowered one by 1.05 eV (75% of those barriers' mean). Of 11 with no barrier, it gave a saddle in one. ", "Energies are electronic ones, extrapolated to no smearing, with no zero-point, thermal or entropy terms and no spin–orbit coupling. They hold for this slab and coverage, and the slab's size wasn't varied for this case.", "So the lack of a path doesn't show that this step is hard."], "doubts": ["Semilocal DFT spreads an unpaired electron too widely, which usually lowers a radical's barriers, and can remove them."], "reacting_bonds": {"mechanism_searched": "The radical binds to O, and the bond parts. An attack on the bond's other atom is another step.", "where_the_product's_search_began": "directly", "bonds_to_form": ["O78–H113"], "bonds_to_break": ["Si81–O78"]}, "outcome": "No path for this step was found, so the barrier is unknown. The search ended thus: “The path has a hump, at which no saddle was found.” The product is the lowest that a separate search with the potential found, relaxed by DFT.", "values": [{"quantity": "barrier", "definition": "No path was found.", "eV": null}, {"quantity": "adsorption energy", "definition": "The energy of the adsorbed complex less that of the reactants apart. It's negative where the gas binds, before it reacts. Only places near the reacting sites were searched.", "eV": {"r²SCAN+rVV10": -0.1, "HSE06-D3(BJ)": -0.05, "rev-vdW-DF2": -0.1, "RPBE": 0.05}, "agreement": "The slab's 3 methods with dispersion agree on the sign, and span 0.05 eV. RPBE, without dispersion, has the opposite sign to r²SCAN+rVV10.", "zero_point_term_to_add_eV": {"r²SCAN+rVV10": 0.04}}, {"quantity": "reaction energy", "definition": "The energy of the surface after the step less that of the reactants apart. It's negative where the step releases energy.", "eV": {"r²SCAN+rVV10": 0.94, "HSE06-D3(BJ)": 1.03, "rev-vdW-DF2": 0.75, "RPBE": 1.0}, "agreement": "The slab's 3 methods with dispersion agree on the sign, and span 0.28 eV, or 30% of r²SCAN+rVV10's value. RPBE, without dispersion, has the same sign as r²SCAN+rVV10.", "zero_point_term_to_add_eV": {"r²SCAN+rVV10": 0.25}}], "states": {"about": "All of these are r²SCAN+rVV10's, unless a key names another method. An atom's number is its place in the cell, and a bonded neighbour is any atom within about 1.3 times the sum of the covalent radii, which at a saddle can be a mere contact. Energies count from the surface before the step, with any arriving gas far away. Stiff vibrations are the harmonic ones above 1300 cm⁻¹, of the atoms around the reacting bonds alone. An atom's moment is that within its Voronoi cell. A slab's gap and edges are those of the whole thin slab at its k-points, surface states and underside included, so they aren't the material's own. The dipole is the whole cell's, and is positive where its positive end is on top. Bader's charges are from VASP's smooth valence density, in basins that critic2 found, and in tests lay up to 0.23 e from those of our DFT code (about 6% of Si's, and 10% of H's). ", "in_order": [{"state": "the surface before the step", "is": "a minimum", "lengths_Å": {"Si81–O78": 1.62}, "stiff_vibrations_per_cm": [3529], "bonded_neighbours_Å": {"O78": "Si81 1.62, Si54 1.62", "Si81": "F112 1.59, O78 1.62, O57 1.62, N85 1.69"}, "bader_charges_e": {"O78": -1.63, "Si81": 3.23}, "gap_eV": {"r²SCAN+rVV10": 5.99, "HSE06-D3(BJ)": 6.92}, "band_edges_from_the_vacuum_eV": {"r²SCAN+rVV10": {"highest_filled": -7.45, "lowest_empty": -1.46}, "HSE06-D3(BJ)": {"highest_filled": -8.23, "lowest_empty": -1.31}}, "dipole_e_Å": 0.03, "angles_deg": {"Si81–O78–Si54": 139}}, {"state": "the arriving gas", "is": "an atom of H", "bonded_neighbours_Å": {"H113": "none"}, "bader_charges_e": {"H113": 0.0}, "moments_muB": {"molecule": 1.0, "H113": 1.0}}, {"state": "the adsorbed complex", "is": "a minimum off the path, the lowest that was found with the gas whole, which may lie at another site", "energy_eV": -0.1, "lengths_Å": {"H113–H102": 1.93, "H113–O97": 2.7}, "stiff_vibrations_per_cm": [3530], "bonded_neighbours_Å": {"O97": "H101 0.97, Si73 1.62", "H102": "O98 0.97", "H113": "none"}, "bader_charges_e": {"O97": -1.5, "H102": 0.64, "H113": 0.02}, "moments_muB": {"cell": 1.0, "H113": 0.91}, "gap_eV": {"r²SCAN+rVV10": 4.34, "HSE06-D3(BJ)": 6.09}, "dipole_e_Å": 0.04}, {"state": "the surface after the step", "is": "a minimum", "energy_eV": 0.94, "lengths_Å": {"O78–H113": 0.98, "Si81–O78": 3.0}, "stiff_vibrations_per_cm": [3469, 3476], "bonded_neighbours_Å": {"O78": "H113 0.98, Si54 1.61", "Si81": "F112 1.61, O57 1.64, N85 1.74", "H113": "O78 0.98"}, "bader_charges_e": {"O78": -1.53, "Si81": 2.41, "H113": 0.7}, "moments_muB": {"cell": 1.0, "Si81": 0.68}, "gap_eV": {"r²SCAN+rVV10": 2.68, "HSE06-D3(BJ)": 3.29}, "band_edges_from_the_vacuum_eV": {"r²SCAN+rVV10": {"highest_filled": -5.7, "lowest_empty": -3.03}, "HSE06-D3(BJ)": {"highest_filled": -6.21, "lowest_empty": -2.92}}, "dipole_e_Å": -0.11}]}, "structures": {"about": "Positions in Å of the reacting groups and the atoms that hold them, with the vacuum along +z. The minima and saddles are r²SCAN+rVV10's. The slab is periodic in its plane, so two bonded atoms may be printed a cell apart.", "the surface before the step": "Si54 4.57 0.39 11.27; O57 7.28 -1.55 11.63; O78 5.72 0.39 12.40; Si81 7.08 -0.40 12.75; N85 8.42 0.62 12.95; F112 6.83 -1.09 14.16", "the surface after the step": "Si54 4.47 0.53 11.22; O57 7.46 -1.56 11.89; O78 5.44 0.76 12.48; Si81 7.82 -0.86 13.33; N85 8.18 0.81 12.97; F112 6.53 -0.92 14.28; H113 6.38 1.01 12.39"}, "run_times": ["relaxations with the learned potential PET-MAD and D3(BJ) (112 atoms): 58 s on 8 vCPUs (Intel Xeon).", "r²SCAN+rVV10 relaxation in VASP, with the learned potential PET-MAD choosing the steps (112 atoms): 544 s on 16 vCPUs (AMD EPYC).", "r²SCAN+rVV10 single point in VASP, after a rough start in RPBE, 7 runs (112 to 113 atoms): 286 to 552 s each on 32 vCPUs (AMD EPYC, Intel Xeon).", "search for the step's paths with the learned potential PET-MAD and D3(BJ) (113 atoms): 7,751 s on 16 vCPUs (AMD EPYC).", "starts for a second search with the learned potential PET-MAD and D3(BJ) (113 atoms): 405 s on 8 vCPUs (AMD EPYC).", "searches for saddles and their ends with a learned potential, and not DFT (113 atoms): 72 s on one shared H100.", "single points on a second search's paths with the learned potential PET-MAD and D3(BJ) (113 atoms): 49 s on 4 vCPUs (AMD EPYC).", "r²SCAN+rVV10 relaxation in VASP, with the learned potential PET-MAD choosing the steps, 6 runs (112 to 113 atoms): 292 to 2,973 s each on 32 vCPUs (AMD EPYC, Intel Xeon).", "r²SCAN+rVV10 relaxation of a molecule in VASP, with the learned potential PET-MAD choosing the steps (1 atoms): 103 s on 8 vCPUs (AMD EPYC).", "r²SCAN+rVV10 single point of a molecule in VASP, after a rough start in RPBE (1 atoms): 146 s on 8 vCPUs (AMD EPYC).", "r²SCAN+rVV10 search for saddles and their ends in VASP, with the learned potential PET-MAD choosing the steps (113 atoms): 71,059 s on 32 vCPUs (Intel Xeon).", "search for the lowest product with the learned potential PET-MAD and D3(BJ) (113 atoms): 449 s on 16 vCPUs (AMD EPYC).", "rev-vdW-DF2 single point of a molecule in VASP, after a rough start in RPBE (1 atoms): 72 s on 8 vCPUs (AMD EPYC).", "RPBE single point of a molecule in VASP, after a rough start in RPBE (1 atoms): 32 s on 8 vCPUs (Intel Xeon).", "HSE06-D3(BJ) single point of a molecule in VASP, after a rough start in RPBE (1 atoms): 55 s on 8 vCPUs (AMD EPYC).", "rev-vdW-DF2 single point in VASP, after a rough start in RPBE, 4 runs (112 to 113 atoms): 152 to 788 s each on 16 vCPUs (AMD EPYC, Intel Xeon).", "RPBE single point in VASP, after a rough start in RPBE, 4 runs (112 to 113 atoms): 160 to 326 s each on 16 vCPUs (AMD EPYC, Intel Xeon).", "HSE06-D3(BJ) single point in VASP, after a rough start in RPBE, 4 runs (112 to 113 atoms): 497 to 893 s each on 32 vCPUs (AMD EPYC, Intel Xeon).", "r²SCAN+rVV10 force constants by finite differences in VASP, 4 runs (112 to 113 atoms): 2,472 to 6,868 s each on 32 vCPUs (AMD EPYC).", "r²SCAN+rVV10 force constants by finite differences in VASP (1 atoms): 307 s on 8 vCPUs (AMD EPYC).", "search for open lines to the bond with the learned potential PET-MAD and D3(BJ) (113 atoms): 344 s on 16 vCPUs (AMD EPYC).", "r²SCAN+rVV10 search for a direct attack in VASP, with the learned potential PET-MAD choosing the steps, 5 runs (113 atoms): 4,289 to 9,274 s each on 32 vCPUs (AMD EPYC, Intel Xeon).", "search for an intact product with the learned potential PET-MAD and D3(BJ) (113 atoms): 443 s on 16 vCPUs (AMD EPYC)."]}